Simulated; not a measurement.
{"formula": "Ca2CuScO3Se", "space_group": "P4/nmm", "property": "Bader charges", "method": {"name": "r²SCAN, with Bader's analysis of the density", "program": "our DFT code", "known_error": "In our tests on over 100 crystals, our DFT code's and VASP's mean charges of an element differed by 0.01 e in the median, and by about 0.3 e at most, in perchlorates, where our DFT code's match a calculation with all the electrons."}, "notes": ["A Bader charge is not an oxidation state: in a salt it's usually smaller, and in an alloy it also counts how the atoms share the space.", "Our own script averages the atoms' charges, and gives any maximum of the density on a bond between two like atoms of a non-metal or metalloid to those atoms.", "The remaining notes are on the crystal's structure and ground state.", "r²SCAN puts Cu's and Ag's filled d levels too high, so such a compound's gap is typically 0.8 to 1.5 eV too narrow, and can close."], "values": {"mean_charges_e": {"Ca": 1.57, "Cu": 0.34, "Sc": 2.0, "O": -1.46, "Se": -1.1}, "mean_basin_volumes_Å3": {"Ca": 12.9, "Cu": 13.7, "Sc": 8.2, "O": 15.4, "Se": 26.7}}, "structure": {"origin_choice": 2, "cell": {"a": 3.996, "c": 15.088}, "sites": [["Ca", "2c", 0.25, 0.25, 0.1944], ["Ca", "2c", 0.25, 0.25, 0.4166], ["Cu", "2a", 0.75, 0.25, 0], ["Sc", "2c", 0.25, 0.25, 0.6918], ["O", "2c", 0.25, 0.25, 0.5609], ["O", "4f", 0.75, 0.25, 0.2868], ["Se", "2c", 0.25, 0.25, 0.9002]], "relaxed_in": "r²SCAN", "starting_structure": "a calculated one from the Open Quantum Materials Database"}, "ground_state": {"method": "r²SCAN", "program": "our DFT code", "energy_above_hull_meV_per_atom": 87, "magnetic_order": "none"}, "run_times": {"this_property": ["Our DFT code, r²SCAN single point with Bader charges (16 atoms, 196 k-points): 26 s on 4 vCPUs (AMD EPYC)."]}}